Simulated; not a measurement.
{"material": "amorphous SiO₂/largely crystalline HfO₂ with an oxide layer of 75% Sr and 25% Ca", "family": "dipole layers between amorphous silica and largely crystalline hafnia", "design": {"dopant": "Sr", "codopant": "Ca", "share": 25}, "added_cations_1e14_per_cm2": {"Ca": 1.81, "Sr": 5.44}, "method": "Learned potentials made this structure. NEP89 quenched the two films, and PET-MAD relaxed them, and then, with every mass set to 25 u, melted the middle of the stack at 5000 K, held it at 3200 K for 4.5 ps, cooled it to 1400 K in 9 ps and then to 100 K, and relaxed it. r²SCAN at 500 eV (PAW, Γ point, dipole correction) then relaxed it for up to 12 steps, towards 0.12 eV/Å. Atoms tagged 0 stayed where the potentials put them, and those tagged 2 moved as one body. The undoped stacks' and crystalline oxides' values were calculated beforehand in the DFT code, with the same PAW files. A threshold shift is the vacuum step of a blank, which is the same stack with a layer of HfO₂, less this stack's.", "check_against_measurements": "This method missed its check: for six elements, differences between mean shifts were 0.32 V off, where 0.25 was allowed and predicting no change gives 0.44. That supports a large change's direction, and not its size. The other quantities are unchecked. No measured shift was compared for Ca. Measured with Sr alone, in other stacks: the most negative of five caps of unknown dose (Kirsch et al., Applied Physics Letters, 2008), whose shifts were 0.25 to 0.6 V in size (Sivasubramani et al., VLSI Symposium 2007).", "limits": "There is no silicon channel, gate metal or fixed charge, and the layer was put at the interface by hand. The potentials have no explicit long-range electrostatics. PET-MAD's energies favour large dipoles more than r²SCAN's do, so it probably exaggerates differences between layers. The slab's free faces can set its gap. The melt's height is fixed by an assumed volume for each oxide, which the added thickness mostly repeats.", "note": "This is one small glass. Its step scatters from glass to glass by 0.6 to 1.2 V, depending on the layer, so only the mean of many is a prediction. A state's shares are as the DFT code divides it among the atoms, and another division would give other shares.", "zero_of_the_shifts": "The blank only adds HfO₂ to HfO₂, which should shift nothing, yet its vacuum step lies 0.26 ± 0.05 V from that of the stack with no layer, for an unknown cause. So the zero of these shifts is unsure by about that much, and those from the blank were mostly more negative than the measured ones.", "threshold_shift_of_all_cells_V": {"mean": -1.085, "standard_error": 0.088, "cells": 127, "mean_from_the_stack_with_no_layer": -0.816}, "r2SCAN": {"vacuum_step_hafnia_less_silica_eV": -0.674, "slab_gap_eV": 4.264, "highest_filled_state_shares": {"O": 0.95, "Si": 0.0, "Hf": 0.02, "Sr": 0.03, "Ca": 0.0}, "lowest_empty_state_shares": {"O": 0.4, "Si": 0.0, "Hf": 0.6, "Sr": 0.0, "Ca": 0.0}, "threshold_shift_V": -0.85, "largest_force_left_eV_per_angstrom": 0.07, "dopants": {"Ca": {"effective_coordination_number": 4.24, "oxygen_bond_angstrom": 2.308, "share_of_its_oxygens_on_Si": 0.33, "share_of_its_oxygens_on_Hf": 0.67}, "Sr": {"effective_coordination_number": 4.93, "oxygen_bond_angstrom": 2.503, "share_of_its_oxygens_on_Si": 0.64, "share_of_its_oxygens_on_Hf": 0.36}}, "Si_O_Si_bridges": 44, "oxygens_on_one_Si": 8, "O_O_bonds": 0}, "structure_from_the_learned_potentials": {"cell_angstrom": [10.5, 10.5, 29.0], "elements": "O Si Si O O O Si O O O O Si O Si Si O Si Si O O O Si Si O O O O O O O O O Si O O O Si Si O O O Si O O O O Si O Si O Si O O O O Si O O Si Si O O Si Si O O Si O Si O O O Hf O O Hf O O Hf O O O Hf Hf Hf O O Hf O O Hf O O Hf O O O Hf O O O O O O Hf Hf O O O O O O O O O O O Hf Hf O O O O O O Hf Hf O O Hf O O Hf Hf Hf O O O O Hf O Hf Hf Hf O Sr Sr O O Ca O O Ca O Sr Sr O Sr O Sr", "tags": "1101111001111010111110111011011110010100000000110000011001111100100100001221221122211221221112221111111221112112122212211121221222112222211112211111111111111111", "positions_angstrom": [[1.776, 2.775, 9.527], [1.904, 8.074, 9.331], [0.545, 3.571, 8.837], [1.114, 2.506, 12.024], [10.113, 4.165, 9.998], [6.02, 3.646, 12.332], [5.122, 2.404, 11.747], [4.433, 6.752, 5.25], [5.133, 9.379, 5.746], [8.938, 9.508, 10.981], [4.841, 5.501, 9.477], [9.43, 5.364, 10.793], [8.52, 9.425, 13.708], [8.955, 9.348, 6.886], [5.764, 6.445, 13.902], [5.259, 4.156, 5.306], [0.93, 7.2, 11.91], [9.606, 9.45, 12.533], [2.274, 6.756, 12.586], [5.399, 2.07, 10.122], [8.352, 5.051, 11.986], [8.358, 6.497, 8.14], [3.679, 9.904, 10.994], [5.308, 1.183, 12.7], [3.571, 3.091, 11.663], [4.256, 7.725, 7.687], [8.891, 6.46, 9.696], [0.138, 5.812, 11.751], [6.817, 6.023, 8.063], [3.767, 9.33, 12.443], [0.014, 8.124, 12.907], [6.998, 5.707, 14.694], [5.874, 0.668, 9.424], [9.848, 2.943, 7.862], [9.446, 10.3, 8.1], [5.666, 8.032, 14.221], [4.066, 5.213, 5.684], [2.336, 2.272, 10.956], [5.896, 3.523, 7.716], [5.955, 1.586, 5.79], [10.474, 4.151, 5.573], [6.244, 3.152, 6.17], [1.408, 8.662, 7.923], [2.59, 8.597, 5.682], [10.284, 9.016, 5.961], [8.441, 7.936, 7.46], [6.761, 4.893, 11.652], [10.01, 1.237, 10.309], [6.064, 0.06, 6.404], [7.864, 3.404, 5.984], [1.165, 8.214, 6.39], [2.559, 4.74, 5.236], [1.379, 4.453, 7.739], [7.477, 0.591, 9.56], [2.815, 0.763, 10.802], [1.242, 4.994, 6.188], [0.971, 6.608, 6.219], [2.446, 6.549, 9.184], [10.209, 1.62, 11.927], [9.017, 0.117, 9.689], [5.227, 10.036, 10.387], [6.979, 4.407, 10.094], [9.262, 3.897, 6.648], [3.867, 6.323, 8.477], [3.104, 8.952, 9.845], [5.434, 0.229, 7.904], [4.122, 8.143, 6.089], [0.804, 8.01, 10.502], [6.134, 4.733, 8.777], [9.126, 5.378, 7.29], [7.634, 10.082, 6.247], [3.843, 5.244, 7.283], [3.749, 2.306, 18.211], [5.569, 7.697, 21.947], [5.567, 10.42, 21.754], [0.592, 3.629, 16.784], [9.068, 7.696, 21.946], [7.32, 5.21, 23.708], [0.552, 7.647, 18.2], [2.125, 6.225, 17.98], [9.071, 10.42, 21.754], [0.318, 2.77, 23.758], [9.068, 3.917, 23.335], [9.173, 5.007, 19.391], [7.412, 2.619, 17.826], [3.817, 5.211, 23.709], [9.066, 2.446, 21.946], [3.834, 7.468, 18.179], [3.817, 8.019, 23.761], [7.318, 2.769, 23.764], [9.036, 0.188, 19.609], [0.53, 4.01, 18.99], [8.598, 0.97, 17.837], [9.07, 9.166, 23.337], [0.319, 8.019, 23.76], [0.319, 10.461, 23.711], [0.385, 8.242, 16.369], [2.09, 5.066, 19.67], [5.36, 8.734, 18.701], [5.43, 0.957, 17.876], [7.265, 6.332, 20.086], [9.135, 6.676, 18.16], [7.6, 9.237, 19.62], [0.317, 5.211, 23.709], [2.069, 3.916, 23.335], [7.234, 7.659, 18.452], [3.898, 6.296, 20.07], [0.139, 0.194, 12.647], [7.318, 10.459, 23.711], [3.836, 0.869, 20.044], [2.714, 3.426, 16.872], [9.07, 5.17, 21.751], [2.371, 8.615, 19.002], [2.069, 10.419, 21.754], [5.569, 5.171, 21.753], [5.569, 2.446, 21.948], [7.253, 1.247, 20.108], [5.569, 3.917, 23.336], [7.318, 6.582, 22.235], [10.481, 9.419, 18.973], [10.439, 2.172, 15.764], [0.376, 6.361, 20.092], [2.069, 2.445, 21.946], [5.628, 6.214, 17.972], [3.818, 2.77, 23.762], [3.818, 1.33, 22.237], [5.62, 4.905, 19.61], [7.319, 8.018, 23.763], [2.067, 5.17, 21.752], [2.069, 9.166, 23.336], [2.214, 1.007, 17.987], [3.888, 8.315, 16.467], [0.317, 6.581, 22.234], [5.569, 9.167, 23.337], [0.317, 1.331, 22.236], [2.068, 7.697, 21.944], [3.818, 10.46, 23.712], [0.278, 1.161, 20.165], [0.306, 4.924, 15.328], [1.85, 10.476, 19.564], [7.596, 8.497, 16.705], [7.317, 1.331, 22.237], [3.818, 6.582, 22.235], [5.725, 10.479, 19.62], [8.96, 2.256, 12.594], [8.626, 3.59, 14.46], [9.063, 7.08, 15.226], [6.071, 6.248, 12.237], [3.604, 3.708, 19.691], [5.707, 9.511, 16.194], [6.948, 2.854, 15.972], [7.45, 3.898, 19.584], [5.46, 4.582, 16.065], [8.993, 3.948, 17.571], [6.348, 9.567, 12.508], [2.251, 4.57, 13.571], [4.373, 5.694, 14.349], [3.008, 8.154, 14.316], [5.482, 3.539, 18.069], [9.748, 10.442, 15.946]]}, "structure_after_r2SCAN": {"cell_angstrom": [10.5, 10.5, 29.0], "elements": "O Si Si O O O Si O O O O Si O Si Si O Si Si O O O Si Si O O O O O O O O O Si O O O Si Si O O O Si O O O O Si O Si O Si O O O O Si O O Si Si O O Si Si O O Si O Si O O O Hf O O Hf O O Hf O O O Hf Hf Hf O O Hf O O Hf O O Hf O O O Hf O O O O O O Hf Hf O O O O O O O O O O O Hf Hf O O O O O O Hf Hf O O Hf O O Hf Hf Hf O O O O Hf O Hf Hf Hf O Sr Sr O O Ca O O Ca O Sr Sr O Sr O Sr", "tags": "1101111001111010111110111011011110010100000000110000011001111100100100001221221122211221221112221111111221112112122212211121221222112222211112211111111111111111", "positions_angstrom": [[1.792, 2.786, 9.502], [1.918, 8.094, 9.332], [0.545, 3.571, 8.837], [1.134, 2.528, 11.991], [10.108, 4.152, 9.989], [5.986, 3.759, 12.296], [5.136, 2.483, 11.716], [4.433, 6.752, 5.25], [5.133, 9.379, 5.746], [8.922, 9.557, 10.934], [4.839, 5.493, 9.474], [9.461, 5.375, 10.767], [8.573, 9.603, 13.657], [8.955, 9.348, 6.886], [5.908, 6.636, 13.773], [5.259, 4.156, 5.306], [0.919, 7.241, 11.877], [9.622, 9.497, 12.465], [2.281, 6.884, 12.55], [5.418, 2.129, 10.097], [8.398, 5.039, 11.958], [8.358, 6.497, 8.14], [3.694, 9.935, 10.984], [5.334, 1.286, 12.694], [3.582, 3.139, 11.613], [4.256, 7.725, 7.687], [8.91, 6.476, 9.686], [0.199, 5.821, 11.679], [6.817, 6.023, 8.063], [3.817, 9.407, 12.442], [-0.1, 8.099, 12.83], [7.139, 5.858, 14.525], [5.876, 0.721, 9.403], [9.848, 2.943, 7.862], [9.446, 10.3, 8.1], [5.874, 8.208, 14.086], [4.066, 5.213, 5.684], [2.354, 2.297, 10.932], [5.896, 3.523, 7.716], [5.955, 1.586, 5.79], [10.474, 4.151, 5.573], [6.244, 3.152, 6.17], [1.408, 8.662, 7.923], [2.59, 8.597, 5.682], [10.284, 9.016, 5.961], [8.441, 7.936, 7.46], [6.799, 4.957, 11.613], [10.027, 1.276, 10.259], [6.064, 0.06, 6.404], [7.864, 3.404, 5.984], [1.165, 8.214, 6.39], [2.559, 4.74, 5.236], [1.379, 4.453, 7.739], [7.481, 0.655, 9.529], [2.833, 0.792, 10.769], [1.242, 4.994, 6.188], [0.971, 6.608, 6.219], [2.451, 6.564, 9.187], [10.259, 1.619, 11.882], [9.017, 0.165, 9.659], [5.23, 10.093, 10.358], [7.016, 4.42, 10.07], [9.262, 3.897, 6.648], [3.867, 6.323, 8.477], [3.123, 8.963, 9.848], [5.434, 0.229, 7.904], [4.122, 8.143, 6.089], [0.793, 8.063, 10.474], [6.134, 4.733, 8.777], [9.126, 5.378, 7.29], [7.634, 10.082, 6.247], [3.843, 5.244, 7.283], [4.015, 2.537, 17.949], [5.829, 7.973, 21.651], [5.828, 10.696, 21.458], [0.892, 3.796, 16.556], [9.328, 7.972, 21.65], [7.58, 5.486, 23.413], [0.822, 7.899, 17.897], [2.408, 6.491, 17.672], [9.331, 10.696, 21.458], [0.578, 3.046, 23.463], [9.328, 4.193, 23.04], [9.444, 5.277, 19.091], [7.682, 2.852, 17.608], [4.077, 5.487, 23.413], [9.326, 2.722, 21.65], [4.099, 7.738, 17.912], [4.077, 8.295, 23.465], [7.578, 3.045, 23.468], [9.302, 0.432, 19.312], [0.818, 4.27, 18.718], [8.858, 1.205, 17.548], [9.33, 9.442, 23.041], [0.579, 8.294, 23.464], [0.579, 10.737, 23.415], [0.698, 8.437, 16.039], [2.362, 5.35, 19.389], [5.605, 8.953, 18.545], [5.669, 1.171, 17.592], [7.532, 6.601, 19.803], [9.384, 6.932, 17.848], [7.856, 9.508, 19.36], [0.577, 5.487, 23.413], [2.329, 4.192, 23.039], [7.455, 7.931, 18.203], [4.152, 6.566, 19.79], [0.244, 0.168, 12.524], [7.578, 10.735, 23.415], [4.086, 1.141, 19.748], [3.056, 3.66, 16.536], [9.33, 5.446, 21.455], [2.602, 8.87, 18.727], [2.329, 10.695, 21.458], [5.829, 5.447, 21.457], [5.829, 2.722, 21.652], [7.516, 1.533, 19.79], [5.829, 4.193, 23.04], [7.578, 6.858, 21.939], [10.731, 9.703, 18.587], [10.753, 2.369, 15.484], [0.634, 6.636, 19.782], [2.329, 2.721, 21.65], [5.87, 6.465, 17.692], [4.078, 3.046, 23.466], [4.078, 1.606, 21.941], [5.881, 5.174, 19.33], [7.579, 8.294, 23.467], [2.328, 5.446, 21.456], [2.329, 9.442, 23.04], [2.431, 1.298, 17.703], [4.149, 8.726, 16.284], [0.578, 6.857, 21.938], [5.829, 9.443, 23.041], [0.577, 1.606, 21.94], [2.328, 7.973, 21.648], [4.078, 10.736, 23.416], [0.533, 1.412, 19.871], [0.583, 5.121, 15.157], [2.101, 10.738, 19.271], [7.836, 8.796, 16.489], [7.578, 1.607, 21.941], [4.078, 6.858, 21.939], [5.991, 10.733, 19.345], [8.999, 2.183, 12.593], [8.89, 3.766, 14.313], [9.191, 7.252, 15.1], [6.17, 6.369, 12.106], [3.84, 3.973, 19.395], [5.974, 9.842, 15.881], [7.182, 3.021, 15.754], [7.726, 4.192, 19.306], [5.597, 4.66, 15.805], [9.282, 4.148, 17.304], [6.45, 9.722, 12.403], [2.465, 4.692, 13.512], [4.504, 5.927, 14.233], [3.012, 8.263, 14.325], [5.754, 3.753, 17.854], [9.985, 10.648, 15.697]]}, "run_times": ["melt and quench of 2 cells with the learned potential PET-MAD, 64 runs (160 atoms): 2,532 to 5,174 s each on 4 vCPUs (AMD EPYC, Intel Xeon).", "r²SCAN relaxation, 127 runs (160 atoms): 103 to 1,049 s each on 16 vCPUs (AMD EPYC, Intel Xeon).", "HSE06 single point, 4 runs (160 atoms): 415 to 643 s each on 16 vCPUs (AMD EPYC)."]}